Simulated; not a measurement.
{"formula": "Ca2RhSnO6", "space_group": "P2_1/c", "property": "band gap", "method": {"name": "HSE06, without phonons or spin–orbit coupling", "program": "dft", "known_error": "In our one test on a magnet of a 4d or 5d metal HSE06's gap was about 2 eV wider than the measured one, and in 44 magnetic insulators of 3d metals it missed by 0.7 eV on average."}, "notes": ["Whether the gap is direct is judged in the zone of the magnetic cell, which is twice as large as the crystal's primitive cell and folds its bands.", "Spin–orbit coupling, which is left out, may change this gap.", "An atomic sphere holds only a third to three quarters of a 4d or 5d ion's spin.", "The remaining notes are on the crystal's structure and ground state.", "The magnetic orders were compared without spin–orbit coupling, which is strong on Rh, and can change which is lowest.", "r²SCAN can choose the wrong magnetic order, or give one to a crystal that really has none."], "caution": "Some of these results are doubtful; see the notes after them.", "values": {"band_gap_eV": 1.72, "gap_type": "indirect", "least_direct_gap_eV": 1.77, "band_gap_with_spin_orbit_eV": null, "sizes_of_the_largest_moments_within_atomic_spheres_μB": {"Rh": 0.58}}, "structure": {"cell": {"a": 5.423, "b": 5.648, "c": 9.408, "beta": 124.58}, "sites": [["Ca", "4e", 0.2336, 0.0575, 0.7497], ["Rh", "2a", 0, 0, 0], ["Sn", "2d", 0.5, 0, 0.5], ["O", "4e", 0.1412, 0.2006, 0.4458], ["O", "4e", 0.2471, 0.6965, 0.449], ["O", "4e", 0.3461, 0.037, 0.2444]], "relaxed_in": "r²SCAN", "starting_structure": "a calculated one from the Alexandria database"}, "ground_state": {"method": "r²SCAN", "program": "dft", "energy_above_hull_meV_per_atom": 51, "band_gap_eV": 0.27, "band_gap_with_spin_orbit_eV": 0.25, "magnetic_order": "antiferromagnetic"}, "notes_on_the_results": {"notes": ["HSE06 can hold up moments and open a false gap in a compound of a 4d or 5d metal that is really a metal, as many ruthenates and molybdates are.", "HSE06 with spin–orbit coupling isn't set up here for magnets. The change that the coupling makes in r²SCAN would leave a gap of 1.70 eV, but what it does to this partly filled shell there needn't hold in HSE06.", "The remaining notes are on the crystal's structure and ground state.", "The ground state's band edges weren't searched for again with spin–orbit coupling, so its gap with that may be too wide."]}, "run_times": {"this_property": ["HSE06 single point with band energies, 2 runs (40 atoms, 18 k-points, spin-polarised): 56 s (bands at 5 k-points) and 64 s (bands at 8 k-points) on 32 vCPUs (AMD EPYC)."]}}